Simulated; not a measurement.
{"formula": "ZrFe3", "space_group": "R-3m", "property": "Bader charges", "method": {"name": "r²SCAN, with Bader's analysis of the density", "program": "our DFT code", "known_error": "In our tests on over 100 crystals, our DFT code's and VASP's mean charges of an element differed by 0.01 e in the median, and by about 0.3 e at most, in perchlorates, where our DFT code's match a calculation with all the electrons."}, "notes": ["Sites are numbered by element in the order of the structure's list, and are given only where an element's atoms differ by 0.05 e or more.", "A Bader charge is not an oxidation state: in a salt it's usually smaller, and in an alloy it also counts how the atoms share the space.", "Our own script averages the atoms' charges, and gives any maximum of the density on a bond between two like atoms of a non-metal or metalloid to those atoms.", "Electrons between the atoms, as in an electride, count as an atom's unless the density has a maximum there.", "The remaining notes are on the crystal's structure and ground state.", "r²SCAN puts the magnetic metals Cr, Fe and Co too low in energy beside many of their compounds, so one that has been made can seem unstable, most of all where that element is among its competing phases.", "r²SCAN can give a metal moments that are too large, or that the real one lacks, and can choose the wrong order."], "values": {"mean_charges_e": {"Zr": 1.44, "Fe": -0.48}, "charges_of_unlike_sites_e": {"Zr1": 1.57, "Zr2": 1.37, "Fe1": -0.63, "Fe2": -0.37, "Fe3": -0.49}, "mean_basin_volumes_Å3": {"Zr": 14.5, "Fe": 14.2}}, "structure": {"cell": {"a": 4.97, "c": 24.014}, "sites": [["Zr", "3a", 0, 0, 0], ["Zr", "6c", 0, 0, 0.1418], ["Fe", "3b", 0, 0, 0.5], ["Fe", "6c", 0, 0, 0.3329], ["Fe", "18h", 0.166, 0.834, 0.2502]], "relaxed_in": "r²SCAN", "starting_structure": "a calculated one from the Alexandria database"}, "ground_state": {"method": "r²SCAN", "program": "our DFT code", "energy_above_hull_meV_per_atom": 21, "magnetic_order": "ferrimagnetic"}, "run_times": {"this_property": ["Our DFT code, r²SCAN single point with Bader charges (12 atoms, 500 k-points, spin-polarised): 31 s on 16 vCPUs (AMD EPYC)."]}}